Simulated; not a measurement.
{"film": "amorphous InGaZnO₄ of low density (5.24 g/cm³)", "defect": "one Cl in place of an O", "series": "Cl atoms in place of O in amorphous InGaZnO₄ of low density (5.24 g/cm³), from site to site", "method": "Plane-wave PAW DFT in our DFT code, at the one k-point (¼, ¼, ¼) and at the film's own fixed lattice. r²SCAN found the structures, with the middle of a smooth cutoff at 330 eV in the searches and then at 540 eV. HSE06, DD-PBE0 and HISS are single points at those structures, at 510 eV. DD-PBE0 has 1/ε∞ = 0.307 of exact exchange, by the film's calculated ε∞, and HISS is a double range-separated hybrid. An even number of electrons was relaxed without spin, and then tested for a lower magnetic state in r²SCAN, but not in the hybrids. \"HSE06, relaxed\" is no single point, but has each structure converged again in HSE06. At each charge DFT relaxed starting structures about the site. Where a first round of those gave a form of the wanted sort, with an even number of electrons, a learned potential proposed more. The lowest form of that sort was taken, which needn't be the lowest in the cell. Where hops were searched, it then settled, step by step, into any lower minimum that it reaches with its charge kept, either over less than 0.2 eV or, if that minimum is no hop away, by a way no higher than its lowest hop. The film wasn't annealed about it. At +1 it's the ion Cl⁻ at the chosen O's site, or within 2.5 Å of it. At −1, r²SCAN searched for a form that traps two further electrons on metals, of which one lies within 4.2 Å of that site or of the ion. Where there is none, or the level (+1/−1) lies over the conduction edge, it's a shallow donor as far as this search shows, and any such trap is at most metastable. Its starts had the ion at or beside its site, so that form and level are for an ion that has had no time to diffuse away. Parting into a neutral vacancy and a distant ion is often lower, and is estimated apart, where both were calculated. That adds the vacancy's formation energy to that of the added ion that is its cell's lowest in r²SCAN, with no interaction or barrier. Charge 0 wasn't searched, since all three traps of one electron that we tested gave it to the band in a larger cell. A formation energy has the Fermi level at the same method's conduction edge, counts Cl from ½Cl₂ and O from ½O₂ at rest, and has Kumagai and Oba's correction for a charge's images. A level (q/q′) is the Fermi level at which those charges' lowest forms tie. Unless they say otherwise, levels are counted from the same method's conduction edge in the perfect cell, with its atoms at rest, so a positive one is in the band. The valence edge is that cell's highest filled level, and a level under it means that the holes would rather be in the band. Two charges' forms may lie at different places, and what is calculated from both then includes the energy of that move. The edges are from a 2×2×2 mesh through Γ. Electrons that spread over more than a quarter of the atoms are the band's, and give no value. Atoms' charges and spins, lengths and harmonic wavenumbers are r²SCAN's, the last with all but the defect's own atoms held. A free energy adds the ideal gases, those atoms' modes and an O₂'s spin states, less the chosen O's three modes for each O of the film that those atoms include or replace, and no other change in the film's vibrations or edges. To see whether the glass itself had relaxed, each of r²SCAN's forms was undone and relaxed, which can miss a gain. A form one hop away wasn't, and may include one. It's the end of a hop that was recorded, and others may end lower. In, Ga and Zn count as bonded to O, F or N within 2.65, 2.35 and 2.5 Å, and to Cl within 0.35 more. Two anions are bonded within 2.1 Å, or 2.3 with Cl. A metal's count of O leaves out an added O₂. Its bond to O is broken or made if it passes that length by 0.15 Å on both sides. Coordinates are in Å from the middle of the defect's anions, or from the O that has most of a lone hole, as are a form's distances to the chosen site and to other forms. The film's change leaves out any atom that is added or taken out, with its bonds.", "film's_making": "The film is modelled by 8 cubic, periodic and stoichiometric cells of 168 atoms, with no surface and no hydrogen of their own. A learned potential cooled each from a melt, at 10 K/ps from 1,900 to 700 K, in a swollen box that it then released, which left it less dense, with wider voids. r²SCAN relaxed the cells to zero pressure, though a cube keeps a shear stress of about 1 GPa, and aged them: it put a vacancy (neutral, and +2) or a proton at each O, or a hydride beside each metal atom, relaxed, undid that and relaxed again, and kept any form that was over 0.04 eV lower with no O–O or metal–metal bond. A wider search can still find lower ones. A sputtered or ALD film isn't made so, and its structure may differ.", "known_errors": "At 30 sites of ten such defects in three compositions, r²SCAN's search was repeated with up to twice the starts and other random shakes. Of their 55 forms, 51 kept their energy within 0.05 eV. The other four differed by 0.3 to 0.5 eV (20 to 35% of r²SCAN's mean gap), two each way, so a search can miss a lower form. The two that fell were among the five traps beside F or Cl, so the level (+1/−1) may well be too high, there by 0.15 eV. In cells four times as large, relaxed again in r²SCAN at the lower cutoff and with no new search, 55 formation energies moved by 0.13 eV, and 39 levels by 0.12 (root mean squares; both about 9% of that gap). Those of charged added O, of two holes and of two trapped electrons moved by up to 0.5. At the same structures, 16 r²SCAN levels differed in VASP by 0.04 eV, and 47 formation energies by 0.08 (root mean squares; 3 and 6% of that gap). At 15 sites this defect's formation energy at +1 was higher there, by 0.13 eV (9%) on average, for a reason that we haven't traced. From each method's conduction edge, 27 two-electron levels of added O, and of N, F or Cl in an O's place, lay on average 0.60 eV higher in r²SCAN than in the RPA with G₀W₀'s edge, and 0.42 higher in HSE06 (20 and 14% of G₀W₀'s gap). DD-PBE0's and HISS's differed from the RPA's by 2 and 4% of it (root mean squares).", "lab_check": "No energy or level of this defect in an amorphous film was compared with a measurement, so those and their trends with composition are unchecked. In crystals, the enthalpies of making ZnCl₂, GaCl₃ and InCl₃ from their metals' oxides and Cl₂, with O₂ given off, were compared with measured ones, at 298 K and with r²SCAN's harmonic modes. HSE06's were 0.06 eV off for each Cl (a root mean square; 25% of these small enthalpies), within our bar of 0.2 eV, r²SCAN's 28%, DD-PBE0's 24% and HISS's 9%. HSE06's changes between metals were off by 12% of the measured changes, within our bar of 50%. None has dispersion, which would lower these open crystals, so errors may cancel there. HSE06's gap of amorphous InGaZnO₄ is 21% under measured ones, and DD-PBE0's and HISS's are 8 to 9% over.", "cell": {"atoms": "In24 Ga24 Zn24 O96", "side_Å": 13.43, "film's_density_g/cm³": 5.24}, "site": "cell 1, site 110 (InGaZn), an O that was chosen at random, apart from its cell's others", "that_O_in_the_perfect_film": {"its_metals_(and_how_many_O_each_has)": "Ga at 1.82 Å (4 O), Zn at 1.90 Å (4 O), In at 2.11 Å (4 O)", "Bader_charge_e": -1.32, "electron's_potential_energy_over_the_mean_at_O_eV": 0.11, "atoms_within_3.5_Å_of_it_xyz": "O 0.00 0.00 0.00; Ga 1.12 -0.87 1.14; Zn -1.06 -0.95 -1.27; In 0.03 1.96 0.77; O 2.47 0.43 1.42; O -1.54 2.54 -0.39; O 0.13 1.27 2.71; O 0.26 -1.65 2.53; O -2.94 -0.68 -0.51; Zn -2.84 1.24 0.18; O 0.07 -2.55 -1.80; O 2.11 -2.28 0.44; O -2.64 0.69 2.02; O 1.55 3.09 0.03; O -1.53 -0.59 -3.09"}, "cell's_gap_eV": {"r²SCAN": 1.5, "HSE06": 2.66, "DD-PBE0": 3.92, "HISS": 3.55, "HSE06, relaxed": 2.73}, "calculated_static_permittivity_in_the_correction": 10.0, "charges": [{"charge": "+1", "starting_structures": "24, of which 1 went to another place or bonding", "it_is": "a chloride ion", "its_anions": [{"atom": "Cl", "its_metals_(and_how_many_O_each_has)": "Ga at 2.35 Å (4 O), Zn at 2.38 Å (3 O), In at 2.88 Å (4 O)", "Bader_charge_e": -0.66}], "from_the_chosen_site_Å": 0.81, "film's_change": {"furthest_move": "In by 0.67 Å", "move_over_0.5_Å": "1 In and 1 O", "bonds_made": "1 In–O and 1 Ga–O"}, "atoms_within_3.5_Å_xyz": "Cl 0.00 0.00 0.00; Ga 0.76 -0.96 2.01; Zn -1.65 -1.57 -0.69; In -0.35 2.26 1.76; O -1.93 2.39 0.51; O 1.66 -2.39 1.12; O 2.21 0.21 2.22; O -0.16 0.66 3.10; O 1.22 2.88 0.60; O -0.38 -2.96 -1.15; In 2.86 1.39 0.37; O -1.97 -0.97 -2.49; O -3.24 -0.98 0.22; Zn -3.15 0.96 0.94", "its_own_atoms'_wavenumbers_cm⁻¹": [251, 212, 143], "formation_energy_eV": {"r²SCAN": 1.35, "HSE06": 1.76, "DD-PBE0": 2.32, "HISS": 2.35, "HSE06, relaxed": 1.8}, "of_which_the_images'_correction_in_r²SCAN_eV": 0.14, "to_add_for_a_free_energy_eV": {"against": "1 bar of Cl₂ and 0.2 bar of O₂", "100 °C": -0.04}}, {"charge": "−1", "starting_structures": "35, of which 20 shared their charge with a band, or had no bond to hold it", "it_is": "a chloride ion, with two electrons trapped near it", "its_anions": [{"atom": "Cl", "its_metals_(and_how_many_O_each_has)": "Zn at 2.33 Å (3 O), In at 2.73 Å (5 O)", "Bader_charge_e": -0.7}], "trapped_electrons": {"of_the_highest_filled_level": "Ga with 3 O has 22% (and gains 0.76 e), Zn with 3 O has 18% (and gains 0.37 e)", "closest_of_those_metals": "Ga–Zn at 2.51 Å, against 3.25 in the perfect film"}, "from_the_chosen_site_Å": 3.35, "film's_change": {"furthest_move": "O by 0.88 Å", "move_over_0.5_Å": "2 O and 1 Ga", "bonds_broken": "2 In–O", "bonds_made": "1 In–O and 1 Zn–O"}, "atoms_within_3.5_Å_xyz": "Cl 0.00 0.00 0.00; Zn 2.12 0.72 -0.65; In -2.21 -0.44 -1.55; O -2.41 -1.69 0.13; O 2.39 1.63 1.04; Zn -1.74 -1.91 1.95; O -0.34 3.10 -1.27; O -1.12 -2.09 -2.41; O -1.57 0.93 -2.95", "its_own_atoms'_wavenumbers_cm⁻¹": [255, 131, 78], "trapped_electrons'_Kohn–Sham_level_from_the_conduction_edge_eV": {"r²SCAN": -0.51, "HSE06": -1.13, "DD-PBE0": -2.21, "HISS": -1.64, "HSE06, relaxed": -1.18}, "formation_energy_eV": {"r²SCAN": 2.11, "HSE06": 2.1, "DD-PBE0": 1.67, "HISS": 2.12, "HSE06, relaxed": 2.05}, "of_which_the_images'_correction_in_r²SCAN_eV": 0.16, "to_add_for_a_free_energy_eV": {"against": "1 bar of Cl₂ and 0.2 bar of O₂"}}], "between_the_charges'_forms_in_r²SCAN_Å": {"+1 and −1": 2.6}, "levels_from_the_conduction_edge_eV": {"(+1/−1)": {"r²SCAN": 0.38, "HSE06": 0.17, "DD-PBE0": -0.32, "HISS": -0.12, "HSE06, relaxed": 0.13}}, "stablest_of_these_charges_at_the_conduction_edge,_before_any_hop": {"r²SCAN": "+1", "HSE06": "+1", "DD-PBE0": "−1", "HISS": "−1", "HSE06, relaxed": "+1"}, "those_methods_agree_on_it": false, "formation_energy_of_this_site's_bare_vacancy,_before_any_settling_elsewhere,_by_charge_eV": {"+2": {"r²SCAN": 4.17, "HSE06": 4.46, "DD-PBE0": 5.59, "HISS": 5.48, "HSE06, relaxed": 4.52}, "0": {"r²SCAN": 3.66, "HSE06": 3.5, "DD-PBE0": 3.63, "HISS": 3.95, "HSE06, relaxed": 3.5}}, "energy_of_filling_it_from_½Cl₂,_with_electrons_at_the_conduction_edge_eV": {"from charge 0 to +1": {"r²SCAN": -2.3, "HSE06": -1.74, "DD-PBE0": -1.32, "HISS": -1.6, "HSE06, relaxed": -1.7}, "from charge +2 to +1": {"r²SCAN": -2.82, "HSE06": -2.7, "DD-PBE0": -3.27, "HISS": -3.13, "HSE06, relaxed": -2.72}}, "if_it_parts_into_that_vacancy_and_a_distant_ion": {"added_ions_compared_in_this_cell": 1, "formation_energy_of_the_lowest_at_−1_eV": {"r²SCAN": -2.09, "HSE06": -1.99, "DD-PBE0": -2.57, "HISS": -2.5}, "its_sum_with_the_neutral_vacancy's_eV": {"r²SCAN": 1.57, "HSE06": 1.52, "DD-PBE0": 1.06, "HISS": 1.44}, "that_sum_over_the_searched_form_at_−1_eV": {"r²SCAN": -0.54, "HSE06": -0.58, "DD-PBE0": -0.61, "HISS": -0.67}, "level_(+1/−1)_with_that_sum,_from_the_conduction_edge_eV": {"r²SCAN": 0.11, "HSE06": -0.12, "DD-PBE0": -0.63, "HISS": -0.45}}, "notes": ["At charge −1, in r²SCAN, the highest filled level lies within 0.55 eV of the conduction edge, so in a larger cell the band may take its electrons.", "At charge −1 the ion lies 3.4 Å from its site, so that form may be better seen as an added ion near a neutral vacancy.", "In r²SCAN, HSE06 and relaxed HSE06 it's a shallow donor here, unless the ion can leave its site behind, and this form at −1 is at most metastable."], "note_on_the_runs": "A run of rough relaxations has up to four, with the time of all and the steps of the longest.", "run_times": ["rough r²SCAN relaxations of a search, in our DFT code, 27 runs (168 atoms): 104 to 2,046 s each on 4 vCPUs (AMD EPYC, Intel Xeon).", "relaxations with a learned potential, and not DFT (168 atoms): 6 s on one shared H100.", "r²SCAN relaxation and single point, in our DFT code, 2 runs (168 atoms): 273 to 557 s each on 8 vCPUs (Intel Xeon).", "single points in HSE06, DD-PBE0, HISS, with the search for lower states, in our DFT code, 2 runs (168 atoms): 48 s each on one H100.", "HSE06 relaxation and single point, in our DFT code, 3 runs (168 atoms): 22 to 35 s each on one H100.", "r²SCAN force constants by finite differences, in our DFT code, 3 runs (168 atoms): 244 to 724 s each on 8 vCPUs (AMD EPYC, Intel Xeon).", "the molecule Cl₂ in each method, with its modes, in our DFT code (2 atoms): 120 s on 8 vCPUs (AMD EPYC).", "the molecule O₂ in each method, in our DFT code (2 atoms): 46 s on one H200.", "rough r²SCAN relaxations of a search, in our DFT code (168 atoms): 51 s on 8 vCPUs (AMD EPYC).", "r²SCAN relaxation and single point, in our DFT code (168 atoms): 16 s on one H200.", "single points in HSE06, DD-PBE0, HISS, with the search for lower states, in our DFT code (168 atoms): 54 s on one H200.", "single points in r²SCAN, HSE06, DD-PBE0, HISS, with the search for lower states, in our DFT code (168 atoms): 133 s on one H200.", "single points in HSE06, with the search for lower states, in our DFT code (168 atoms): 43 s on one H200."]}